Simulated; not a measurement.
{"material": "amorphous Hf₆₀Al₂₀Zr₂₀ oxide", "nominal_atomic_percent": {"Al": 6.9, "Hf": 20.69, "O": 65.52, "Zr": 6.9}, "how_its_cells_were_made": "The learned potential PET-MAD-S 1.6 cooled 6 melts of about 101 atoms (starting temperature 4000 to 4300 K) at 89 to 280 K/ps, with its pressure corrected to DFT's, to 45% of their starting temperature, and then to 300 K in a few ps. VASP, in r²SCAN+rVV10 without spin, then relaxed each glass's atoms and volume at 0 K. Springs kept the hot anions from pairing. So fast a quench leaves more disorder than a real glass has, and the composition may really crystallise or unmix.", "cell": "Number 4 of 6. One cell's values scatter about the glass's.", "atoms_in_the_cell": {"Al": 8, "Hf": 21, "O": 68, "Zr": 7}, "structure": {"method": "A learned potential's quench, last relaxed in r²SCAN+rVV10 by our DFT code.", "cubic_cell_side_angstrom": 10.821, "positions_angstrom": {"Al": [[3.32, 9.34, 2.91], [7.37, 10.0, 6.47], [1.29, 3.95, 8.19], [8.86, 3.32, 9.4], [8.94, 9.19, 8.81], [8.62, 1.46, 7.54], [4.91, 7.3, 0.77], [10.78, 5.04, 10.72]], "Hf": [[7.79, 6.72, 10.43], [7.54, 0.63, 0.16], [5.49, 0.43, 3.29], [3.97, 10.38, 6.69], [6.96, 8.63, 2.88], [0.39, 8.98, 3.9], [1.07, 1.75, 10.32], [10.67, 9.89, 0.83], [4.39, 5.79, 3.39], [7.69, 6.6, 5.64], [7.07, 3.98, 3.63], [1.59, 8.96, 8.88], [5.4, 8.02, 8.39], [1.9, 7.28, 1.48], [4.21, 10.31, 10.79], [2.57, 7.68, 5.59], [6.39, 4.1, 0.56], [9.19, 6.27, 2.38], [8.96, 0.51, 4.27], [3.93, 2.68, 8.93], [2.96, 4.13, 1.02]], "O": [[1.87, 7.4, 7.56], [5.31, 4.21, 2.37], [9.71, 1.69, 5.95], [3.06, 1.08, 10.1], [7.43, 3.63, 5.64], [7.67, 5.0, 1.89], [0.71, 10.6, 9.86], [6.31, 2.13, 3.91], [5.88, 9.79, 7.4], [2.95, 3.91, 7.49], [4.58, 3.46, 10.71], [1.9, 10.24, 7.24], [5.53, 3.56, 7.88], [8.89, 5.06, 4.15], [5.05, 9.28, 3.59], [6.12, 5.65, 4.51], [8.29, 7.51, 3.85], [8.28, 1.64, 9.34], [5.63, 7.18, 2.41], [2.18, 3.52, 9.82], [1.08, 8.3, 10.76], [1.49, 9.52, 2.25], [8.03, 8.38, 6.29], [7.28, 1.03, 6.44], [3.58, 9.34, 9.03], [7.32, 2.39, 0.97], [2.2, 1.82, 5.56], [3.58, 8.58, 1.16], [10.4, 8.28, 8.42], [8.95, 9.87, 10.5], [6.24, 6.57, 7.07], [9.15, 5.72, 6.67], [10.57, 1.05, 1.04], [0.73, 4.56, 6.47], [5.78, 0.5, 10.23], [9.12, 3.24, 7.69], [6.91, 10.49, 1.92], [7.62, 7.99, 8.94], [1.52, 5.51, 0.55], [0.83, 2.13, 8.18], [4.13, 8.35, 6.56], [4.42, 3.62, 5.3], [1.69, 2.62, 1.38], [9.7, 10.01, 2.8], [3.95, 0.16, 2.02], [5.94, 6.06, 10.78], [0.42, 3.3, 4.25], [5.51, 8.56, 10.44], [9.66, 6.36, 0.18], [0.31, 5.3, 8.9], [7.83, 4.62, 9.94], [10.34, 3.31, 10.39], [3.69, 6.07, 1.31], [2.42, 9.52, 4.62], [4.21, 6.38, 8.55], [8.84, 10.48, 7.64], [0.5, 7.53, 5.37], [2.89, 7.43, 3.41], [3.37, 5.84, 5.4], [10.61, 10.44, 5.13], [0.11, 7.38, 2.54], [4.4, 1.28, 7.6], [7.33, 10.2, 4.51], [4.74, 0.58, 5.18], [2.76, 4.44, 3.16], [8.95, 2.24, 3.32], [7.98, 7.76, 1.34], [10.36, 4.64, 1.81]], "Zr": [[4.7, 5.24, 7.04], [0.81, 0.92, 6.47], [10.82, 6.62, 7.32], [10.69, 2.85, 2.37], [5.71, 2.29, 6.08], [9.58, 3.84, 5.71], [2.32, 3.81, 5.12]]}}, "density": {"method": "The volume that VASP's r²SCAN+rVV10 gave after the learned potential's quench.", "known_error": "It was 4% from the measured density (root mean square) in 45 oxide glasses and dense films.", "g_per_cm3": 7.46}, "thermal_conductivity": {"method": "Calculated by the harmonic theory of Allen and Feldman, in r²SCAN+rVV10 without spin, by our plane-wave PAW DFT code. That relaxed the cell's atoms again at its volume, to 0.003 eV/Å, and found its force constants by perturbation theory, at 500 eV and Γ. They were interpolated to 4×4×4 wavevectors, with the long-ranged forces of the Born charges. A mode's diffusivity sums its couplings to the others by the heat flux, and we gave that sum's delta function a Gaussian's standard deviation of 1.2 meV, which is four spacings of the lower half of the modes. The modes have Bose–Einstein statistics, and the structure is frozen at every temperature. Anharmonicity, the long free paths of sound waves, any electrons' heat and a film's interfaces are left out.", "known_error": "It usually reads low, and it failed its check on films. For about 55 bulk oxide glasses at room temperature, it gave a median 0.8 of the measured value, and 0.65 to 1.1 for eight in ten. About a quarter of those were measured as diffusivities, which we multiplied by our own heat capacities. For 19 oxide and nitride films the median was 0.8 too, but that range was 0.5 to 1.6, and it predicted the changes between one laboratory's films no better than assuming none. In–Zn and In–Ga–Zn oxides read 0.45 to 0.75, and no oxide of Hf or Zr could be checked. Other temperatures are nearly unchecked, and the cold values can be much lower still, as Si₃N₄'s was at 100 K.", "cautions": ["Some of these results are doubtful; see the notes after them."], "at_300_k_w_per_m_k": 0.861, "along_x_y_and_z_at_300_k_w_per_m_k": [0.803, 0.892, 0.887], "by_temperature_w_per_m_k": {"100 K": 0.394, "150 K": 0.561, "200 K": 0.692, "250 K": 0.79, "300 K": 0.861, "400 K": 0.951, "500 K": 1.0, "600 K": 1.03}, "notes_on_the_results": {"cautions": ["In this cell, some interpolated modes away from Γ are imaginary, and are left out."]}}, "dielectric_response": {"method": "Perturbation theory in r²SCAN+rVV10 by our DFT code, on a shifted 2×2×2 mesh, with the ions' part from the harmonic modes at Γ. One soft mode can dominate that part in a cell.", "known_error": "These weren't themselves checked against measurements. In 356 oxide cells both constants were a median 2% above those of a method in VASP, whose static constant erred by about 25% against measured oxides. That one was 1.6 to 1.8 times too high for five of nine films with much La or Zr, and only 0.4 to 0.6 of the four highest measured constants, those of Nb₂O₅, SrTa₂O₆, LaLuO₃ and a bismuth borate.", "electronic_dielectric_constant": 4.1, "static_dielectric_constant": 18.5, "mean_born_charges_e": {"Al": 3.05, "Hf": 4.87, "O": -2.38, "Zr": 5.0}}, "notes_on_the_results": {"remarks": ["1 of the 6 melts showed Bragg peaks at first, and ended amorphous only when cooled again, faster."]}, "run_times": ["r²SCAN+rVV10 relaxation, perturbation theory with a field and Allen–Feldman sums in our DFT code (104 atoms): 747 s on 16 vCPUs (AMD EPYC)."]}